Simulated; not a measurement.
{"formula": "La8CoPd2", "space_group": "C2/m", "property": "relaxed structure and formation energy", "method": {"name": "r²SCAN", "program": "dft", "known_error": "On magnetic metals in our tests, it missed measured formation enthalpies by 0.08 eV per atom and volumes by 2% on average. Its competing phases and elements may have used any of our builds. Put on one zero, their energies agreed within 0.13 meV per atom in nine of ten, but about one magnetic run in fifty ended in another state."}, "notes": ["A learned potential took the relaxation's first steps, and DFT finished it. No distortion of lower symmetry was looked for, except any that an order of spins or orbitals brings, so the crystal may be unstable against one.", "The hull is built from a list of measured and predicted phases of these elements, in the same method. Most of those were relaxed by a learned potential and then loosely by DFT, which in a few left the potential's cell as it was.", "In our tests the cohesive energies of 22 transition metals missed by 0.4 eV per atom on average, and a compound carries its elements' errors in proportion.", "The states at the Fermi level are averaged over about 0.1 eV.", "A label such as La1 counts that element's sites, in the structure's order.", "Our list of phases has no other structure of this formula, so none was compared.", "r²SCAN puts the magnetic metals Cr, Fe and Co too low in energy beside many of their compounds, so one that has been made can seem unstable, most of all where that element is among its competing phases. In our tests, the formation energies of CoSb, Co₂P, Zr₂Co, HfCo₂, FeGe, FeSi and Cr₃Si lay about 0.1 to 0.2 eV per atom above measured ones, but those of Pt's alloys with Cr or Fe (CrPt₃, FePt, FePt₃ and Fe₃Pt) lay about as far below.", "r²SCAN can give a metal moments that are too large, or that the real one lacks, and can choose the wrong order."], "caution": "Some of these results are doubtful; see the notes after them.", "structure": {"cell": {"a": 19.218, "b": 3.957, "c": 9.271, "beta": 94.43}, "sites": [["La", "4i", 0.0939, 0, 0.5377], ["La", "4i", 0.1566, 0, 0.9813], ["La", "4i", 0.2801, 0, 0.6633], ["La", "4i", 0.4904, 0, 0.8089], ["Co", "2a", 0, 0, 0], ["Pd", "4i", 0.3298, 0, 0.2622]], "relaxed_in": "r²SCAN", "before_relaxation": {"source": "a calculated one from the Alexandria database", "space_group": "C2/m", "cell": {"a": 19.106, "b": 3.988, "c": 9.076, "beta": 94.33}, "sites": [["La", "4i", 0.094, 0, 0.5268], ["La", "4i", 0.1535, 0, 0.9834], ["La", "4i", 0.2792, 0, 0.6627], ["La", "4i", 0.4931, 0, 0.8001], ["Co", "2a", 0, 0, 0], ["Pd", "4i", 0.3311, 0, 0.2622]]}}, "values": {"formation_energy_eV_per_atom": -0.302, "energy_above_hull_meV_per_atom": 42, "cohesive_energy_eV_per_atom": 4.34, "band_gap_eV": 0.0, "states_at_fermi_level_per_eV_per_atom": 0.85, "unenhanced_sommerfeld_coefficient_mJ_per_K2_per_mol_of_atoms": 2.0, "density_g_per_cm3": 6.53, "volume_Å3_per_atom": 31.95, "magnetic_order": "ferromagnetic", "kind_of_order_is_decided_in_this_method": false, "net_moment_μB_per_formula_unit": 0.83, "dimensions_of_bonding": 3, "is_polar": false, "nearest_neighbours_Å": {"La–Co": 2.65, "La–Pd": 3.01}, "neighbours": {"La1": "2 Pd at 3.01 Å (82° apart) and 10 La at 3.62 to 4.01 Å", "La2": "2 Pd at 3.03 Å, 1 Co at 3.03 Å and 12 La at 3.92 to 4.19 Å [1 more Pd at 4.06 Å]", "La3": "2 Pd at 3.01 Å (82° apart) and 10 La at 3.68 to 3.96 Å [1 more Pd at 3.91 Å]", "La4": "2 Co at 2.65 Å (96° apart), 12 La at 3.53 to 4.16 Å and 1 Pd at 3.57 Å", "Co": "6 La (4 at 2.65 and 2 at 3.03 Å) [octahedron, uneven bonds, angles 84 to 96°]", "Pd": "7 La (4 at 3.01, 2 at 3.03 and 1 at 3.57 Å)"}, "shortest_distances_of_other_pairs_Å": {"Co–Co": 3.96, "Pd–Pd": 3.96}, "lowest_mixture_of_other_formulas": [{"formula": "La7Pd3", "space_group": "P6_3mc", "share_of_atoms": 0.606, "formation_energy_eV_per_atom": -0.534, "structure_is_from": "the Materials Project"}, {"formula": "La4Co", "space_group": "I4_1/amd", "share_of_atoms": 0.353, "formation_energy_eV_per_atom": -0.05, "structure_is_from": "Alexandria"}, {"formula": "LaCo", "space_group": "P6_3/mmc", "share_of_atoms": 0.04, "formation_energy_eV_per_atom": -0.07, "structure_is_from": "our own calculations"}], "energy_above_that_mixture_meV_per_atom": 42}, "notes_on_the_results": {"notes": ["A rougher run with slight opposed spins ended close enough in energy to parallel spins that those may not be the lowest, so the kind of order isn't decided.", "The formation energy is relative to double hcp La, ferromagnetic fcc Co (lower in r²SCAN than its usual form) and fcc Pd (ferromagnetic in r²SCAN, unlike the real metal; the moments lower that metal by about 10 meV per Pd atom)."]}, "run_times": {"relaxation_and_ground_state": ["The learned potential PET-OMat, first guess at the structure, which DFT may not use (11 atoms): 12 s on 4 vCPUs (AMD EPYC).", "r²SCAN single point, 2 runs (11 atoms): 22 s (120 k-points, light settings) and 55 s (36 k-points, spin-polarised) on 4 vCPUs (AMD EPYC).", "r²SCAN single point, 11 runs: from 21 s (11 atoms, 270 k-points) to 4.7 min (22 atoms, 60 k-points, spin-polarised, light settings) on 16 vCPUs (AMD EPYC), summing to 17 min.", "r²SCAN relaxation, 2 runs (11 atoms, 120 k-points, 9 steps): 49 s and 3.2 min (spin-polarised) on 16 vCPUs.", "r²SCAN single point with band energies (11 atoms, 270 k-points, bands at 204 k-points, spin-polarised): 96 s on 16 vCPUs (AMD EPYC).", "Together these used 6.1 vCPU-hours."]}}